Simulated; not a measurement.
{"material": "amorphous SiO₂/largely crystalline HfO₂ with an oxide layer of 75% P and 25% Dy", "family": "dipole layers between amorphous silica and largely crystalline hafnia", "design": {"dopant": "Dy", "codopant": "P", "share": 75}, "added_cations_1e14_per_cm2": {"Dy": 1.81, "P": 5.44}, "method": "Learned potentials made this structure. NEP89 quenched the two films, and PET-MAD relaxed them, and then, with every mass set to 25 u, melted the middle of the stack at 5000 K, held it at 3200 K for 4.5 ps, cooled it to 1400 K in 9 ps and then to 100 K, and relaxed it. r²SCAN in our DFT code at 500 eV (PAW, Γ point, dipole correction) then relaxed it for up to 12 steps, towards 0.12 eV/Å. Atoms tagged 0 stayed where the potentials put them, and those tagged 2 moved as one body. The undoped stacks' and crystalline oxides' values were calculated beforehand in our DFT code, with the same PAW files. A threshold shift is the vacuum step of a blank, which is the same stack with a layer of HfO₂, less this stack's. The learned potential is poor for open 4f shells, so it melted Y in place of Dy, and only the DFT relaxation tells the two apart. There Dy is trivalent, with its 4f electrons held in the core, so their levels are left out of the gap. In trials with P alone, no chain of bonds joined the silica to the hafnia in 3 of 16 cells. The shift of such a cell is that of two separate faces with the oxide between them, and not of a bonded gate stack.", "check_against_measurements": "This method missed its check: for six elements, differences between mean shifts were 0.32 V off, where 0.25 was allowed and predicting no change gives 0.44. That supports a large change's direction, and not its size. The other quantities are unchecked. Measured with Dy alone, in other stacks: about −0.25 V from a 1 nm cap, of which an unknown share reached the interface (Van Elshocht et al., Journal of Vacuum Science and Technology B 27, 209, 2009). No measured shift was compared for P.", "limits": "There is no silicon channel, gate metal or fixed charge, and the layer was put at the interface by hand. The potentials have no explicit long-range electrostatics. PET-MAD's energies favour large dipoles more than r²SCAN's do, so it probably exaggerates differences between layers. The slab's free faces can set its gap. The melt's height is fixed by an assumed volume for each oxide, which the added thickness mostly repeats.", "note": "This is one small glass. Its step scatters from glass to glass by 0.6 to 1.2 V, depending on the layer, so only the mean of many is a prediction. A state's shares are as our DFT code divides it among the atoms, and another division would give other shares.", "caution": "Some of these results are doubtful; see the notes after them.", "zero_of_the_shifts": "The blank only adds HfO₂ to HfO₂, which should shift nothing, yet its vacuum step lies 0.26 ± 0.05 V from that of the stack with no layer, for an unknown cause. So the zero of these shifts is unsure by about that much, and those from the blank were mostly more negative than the measured ones.", "threshold_shift_of_all_cells_V": {"mean": -0.463, "standard_error": 0.103, "cells": 126, "mean_from_the_stack_with_no_layer": -0.189}, "r2SCAN": {"vacuum_step_hafnia_less_silica_eV": 0.626, "slab_gap_eV": 3.44, "highest_filled_state_shares": {"O": 0.96, "Si": 0.0, "Hf": 0.04, "P": 0.0, "Dy": 0.0}, "lowest_empty_state_shares": {"O": 0.71, "Si": 0.28, "Hf": 0.0, "P": 0.01, "Dy": 0.0}, "threshold_shift_V": -1.903, "largest_force_left_eV_per_angstrom": 0.665, "dopants": {"Dy": {"effective_coordination_number": 5.36, "oxygen_bond_angstrom": 2.276, "share_of_its_oxygens_on_Si": 0.0, "share_of_its_oxygens_on_Hf": 0.55}, "P": {"effective_coordination_number": 3.89, "oxygen_bond_angstrom": 1.532, "share_of_its_oxygens_on_Si": 0.26, "share_of_its_oxygens_on_Hf": 0.43}}, "Si_O_Si_bridges": 45, "oxygens_on_one_Si": 6, "O_O_bonds": 0}, "structure_from_the_learned_potentials": {"cell_angstrom": [10.5, 10.5, 30.0], "elements": "O O O O O O Si O Si Si Si O O O O O Si Si Si O O O O O O Si Si Si O O O Si O O O O Si O O O O Si O O O O Si Si O O Si Si O O Si O O O O O Si Si Si Si O O O Si O O O Si O O Hf O O Hf Hf Hf O O O Hf O O O O Hf O O O Hf O O Hf O O O O Hf O Hf O O Hf O O O O O O Hf Hf Hf O Hf Hf O O O Hf Hf O Hf O O O Hf O Hf O O O O O O O O Hf Hf O O Hf O O O O P Dy O O O P P O P O O O O P O O O P O O Dy O", "tags": "01000110010010111010110110011101111010000110111101110000110000011010101022221112112112212212212122211122122221112211111112221112121121212122221111111111111111111111111111", "positions_angstrom": [[2.609, 7.785, 8.225], [6.642, 6.079, 12.217], [5.663, 5.964, 8.442], [4.306, 8.141, 6.276], [8.296, 1.01, 6.113], [8.256, 8.084, 11.777], [9.298, 0.932, 12.108], [8.242, 5.737, 7.437], [5.286, 4.387, 8.376], [8.945, 3.846, 11.343], [10.488, 8.053, 6.39], [6.395, 3.799, 7.366], [3.537, 2.2, 11.643], [2.153, 3.563, 5.656], [4.993, 3.605, 9.757], [1.285, 9.723, 9.392], [1.594, 7.384, 12.043], [8.825, 5.439, 5.95], [1.275, 8.143, 9.064], [3.838, 4.085, 7.714], [5.339, 0.829, 10.514], [3.226, 7.494, 12.112], [0.274, 1.742, 5.946], [7.271, 3.752, 11.331], [5.736, 8.786, 11.845], [6.728, 1.001, 6.443], [0.624, 3.317, 6.191], [4.395, 0.861, 11.833], [7.732, 6.661, 9.758], [9.904, 0.498, 10.695], [6.477, 1.127, 8.071], [5.947, 0.087, 9.205], [1.193, 6.062, 12.886], [7.141, 9.681, 9.867], [4.592, 4.471, 11.997], [6.797, 8.0, 7.461], [0.962, 3.402, 9.344], [1.538, 8.068, 5.873], [9.853, 0.628, 8.141], [2.889, 5.972, 6.201], [6.051, 10.086, 6.02], [4.208, 8.725, 12.398], [1.307, 1.819, 9.431], [4.785, 4.361, 5.297], [5.205, 0.701, 13.327], [2.308, 4.036, 10.159], [3.77, 3.61, 10.846], [0.346, 0.526, 9.402], [9.567, 6.902, 5.652], [10.033, 3.711, 10.112], [7.252, 9.328, 11.46], [7.952, 6.548, 11.354], [9.976, 4.324, 5.621], [4.895, 9.647, 8.341], [7.15, 6.618, 8.254], [6.222, 2.207, 5.46], [10.036, 6.352, 14.779], [1.166, 7.329, 10.479], [7.487, 4.775, 5.187], [0.604, 3.731, 7.745], [3.409, 4.463, 6.18], [5.507, 8.925, 7.023], [6.265, 3.812, 5.746], [6.191, 4.518, 12.351], [3.455, 10.045, 11.81], [0.049, 7.833, 8.042], [9.262, 2.541, 12.275], [2.859, 7.511, 6.641], [9.109, 5.446, 11.725], [9.984, 9.557, 6.042], [7.872, 0.148, 12.206], [9.77, 0.587, 6.534], [8.911, 3.688, 22.798], [1.918, 8.94, 22.805], [7.161, 10.353, 23.284], [3.661, 1.294, 24.813], [0.088, 0.884, 17.028], [5.992, 1.739, 17.994], [1.765, 8.895, 20.643], [5.413, 2.44, 24.386], [9.346, 8.937, 14.249], [4.784, 7.709, 19.332], [3.666, 8.985, 24.764], [0.572, 9.435, 17.046], [2.056, 6.327, 15.183], [1.914, 6.218, 22.996], [7.164, 6.544, 24.808], [10.452, 4.937, 20.793], [7.163, 5.103, 23.282], [1.914, 3.69, 22.801], [6.203, 3.374, 16.403], [5.416, 3.686, 22.8], [3.662, 10.352, 23.287], [7.238, 7.949, 20.233], [8.913, 8.937, 22.802], [3.644, 5.9, 19.334], [0.164, 6.544, 24.81], [5.411, 0.966, 22.998], [7.163, 1.295, 24.808], [2.074, 7.006, 19.932], [9.139, 2.185, 16.737], [5.563, 5.129, 19.059], [8.912, 2.441, 24.384], [3.664, 3.735, 24.758], [3.957, 5.08, 21.114], [1.915, 7.689, 24.388], [1.913, 0.967, 22.997], [0.162, 1.295, 24.811], [3.665, 6.542, 24.809], [5.489, 10.33, 18.745], [7.106, 10.312, 21.189], [4.27, 2.395, 20.008], [0.163, 10.354, 23.286], [3.663, 5.103, 23.282], [8.805, 9.259, 20.647], [10.229, 7.824, 20.346], [5.558, 3.833, 20.711], [0.082, 6.228, 19.325], [7.258, 4.822, 21.162], [1.106, 9.684, 15.018], [7.581, 1.132, 17.022], [5.414, 7.69, 24.384], [1.913, 2.44, 24.386], [0.162, 8.986, 24.762], [0.096, 1.109, 19.4], [3.588, 9.774, 21.049], [8.701, 5.62, 18.848], [8.913, 0.964, 22.996], [5.489, 9.283, 20.526], [5.411, 8.938, 22.799], [6.939, 6.568, 18.85], [9.577, 2.913, 18.495], [5.414, 6.215, 22.994], [6.896, 2.72, 19.514], [7.16, 8.986, 24.758], [1.412, 9.757, 18.865], [7.163, 3.737, 24.76], [3.698, 6.338, 17.157], [0.16, 3.737, 24.757], [0.163, 5.105, 23.283], [8.914, 7.69, 24.387], [8.914, 6.216, 22.996], [0.239, 10.201, 21.156], [8.872, 3.698, 20.385], [6.644, 7.674, 17.245], [3.965, 2.131, 17.627], [9.14, 10.292, 19.049], [7.221, 5.564, 15.567], [0.766, 5.599, 14.366], [8.262, 7.564, 15.566], [6.371, 3.924, 13.879], [0.876, 8.699, 12.72], [2.865, 4.11, 18.752], [5.38, 10.079, 14.481], [2.286, 6.699, 16.675], [10.376, 0.431, 13.245], [0.159, 9.515, 13.856], [4.877, 0.037, 15.84], [9.803, 2.096, 20.867], [0.863, 4.15, 14.526], [9.696, 8.12, 17.132], [7.033, 4.078, 15.334], [6.723, 9.417, 14.562], [1.966, 1.869, 19.212], [4.33, 8.944, 14.026], [3.222, 2.621, 18.874], [1.21, 6.058, 17.541], [2.333, 8.247, 16.811], [4.75, 8.749, 17.3], [8.421, 3.375, 15.254]]}, "structure_after_r2SCAN": {"cell_angstrom": [10.5, 10.5, 30.0], "elements": "O O O O O O Si O Si Si Si O O O O O Si Si Si O O O O O O Si Si Si O O O Si O O O O Si O O O O Si O O O O Si Si O O Si Si O O Si O O O O O Si Si Si Si O O O Si O O O Si O O Hf O O Hf Hf Hf O O O Hf O O O O Hf O O O Hf O O Hf O O O O Hf O Hf O O Hf O O O O O O Hf Hf Hf O Hf Hf O O O Hf Hf O Hf O O O Hf O Hf O O O O O O O O Hf Hf O O Hf O O O O P Dy O O O P P O P O O O O P O O O P O O Dy O", "tags": "01000110010010111010110110011101111010000110111101110000110000011010101022221112112112212212212122211122122221112211111112221112121121212122221111111111111111111111111111", "positions_angstrom": [[2.609, 7.785, 8.225], [6.494, 6.358, 11.93], [5.663, 5.964, 8.442], [4.306, 8.141, 6.276], [8.296, 1.01, 6.113], [8.25, 8.25, 11.794], [9.227, 1.099, 11.995], [8.242, 5.737, 7.437], [5.286, 4.387, 8.376], [8.827, 4.037, 11.268], [10.488, 8.053, 6.39], [6.395, 3.799, 7.366], [3.499, 2.392, 11.631], [2.153, 3.563, 5.656], [4.956, 3.581, 9.725], [1.301, 9.799, 9.335], [1.562, 7.605, 12.112], [8.825, 5.439, 5.95], [1.28, 8.205, 9.058], [3.838, 4.085, 7.714], [5.21, 0.929, 10.394], [3.185, 7.726, 12.3], [0.274, 1.742, 5.946], [7.158, 3.997, 11.188], [5.688, 8.962, 11.858], [6.728, 1.001, 6.443], [0.624, 3.317, 6.191], [4.361, 1.052, 11.757], [7.827, 6.815, 9.692], [9.794, 0.529, 10.618], [6.477, 1.127, 8.071], [5.905, 0.12, 9.194], [1.074, 6.223, 12.848], [7.101, 9.764, 9.882], [4.434, 4.791, 11.769], [6.797, 8.0, 7.461], [0.88, 3.484, 9.352], [1.538, 8.068, 5.873], [9.853, 0.628, 8.141], [2.889, 5.972, 6.201], [6.051, 10.086, 6.02], [4.193, 8.958, 12.506], [1.22, 1.905, 9.517], [4.785, 4.361, 5.297], [5.338, 0.976, 13.112], [2.229, 4.158, 10.083], [3.687, 3.752, 10.754], [0.324, 0.574, 9.407], [9.567, 6.902, 5.652], [9.947, 3.889, 10.056], [7.212, 9.468, 11.483], [7.939, 6.737, 11.301], [9.976, 4.324, 5.621], [4.895, 9.647, 8.341], [7.15, 6.618, 8.254], [6.222, 2.207, 5.46], [9.954, 6.807, 14.685], [1.199, 7.5, 10.528], [7.487, 4.775, 5.187], [0.604, 3.731, 7.745], [3.409, 4.463, 6.18], [5.507, 8.925, 7.023], [6.265, 3.812, 5.746], [6.034, 4.824, 12.136], [3.415, 10.248, 11.88], [0.049, 7.833, 8.042], [9.122, 2.699, 12.144], [2.859, 7.511, 6.641], [9.03, 5.601, 11.738], [9.984, 9.557, 6.042], [7.83, 0.312, 12.172], [9.77, 0.587, 6.534], [8.984, 4.628, 22.316], [1.991, 9.879, 22.323], [7.234, 11.293, 22.802], [3.734, 2.233, 24.33], [0.237, 1.674, 16.486], [6.274, 2.469, 17.609], [1.85, 9.757, 20.209], [5.486, 3.38, 23.904], [9.737, 9.533, 14.674], [4.85, 8.416, 19.074], [3.74, 9.924, 24.281], [0.494, 10.168, 16.762], [1.993, 6.758, 14.97], [1.988, 7.157, 22.514], [7.237, 7.484, 24.326], [10.49, 5.868, 20.338], [7.236, 6.042, 22.8], [1.987, 4.629, 22.319], [6.243, 4.155, 16.181], [5.489, 4.626, 22.317], [3.736, 11.292, 22.805], [7.346, 8.794, 19.951], [8.986, 9.877, 22.32], [3.597, 6.599, 18.941], [0.238, 7.483, 24.328], [5.485, 1.905, 22.516], [7.237, 2.234, 24.326], [2.126, 7.872, 19.479], [9.528, 3.185, 16.175], [5.528, 5.847, 18.64], [8.985, 3.38, 23.901], [3.738, 4.675, 24.275], [3.982, 5.844, 20.687], [1.988, 8.628, 23.906], [1.987, 1.907, 22.515], [0.236, 2.235, 24.328], [3.738, 7.482, 24.326], [5.701, 11.023, 18.318], [7.212, 11.225, 20.698], [4.442, 3.074, 19.617], [0.236, 11.294, 22.804], [3.737, 6.042, 22.8], [8.908, 10.146, 20.184], [10.335, 8.697, 20.088], [5.627, 4.594, 20.261], [0.067, 7.223, 18.838], [7.28, 5.79, 20.63], [1.504, 10.406, 14.746], [7.934, 2.149, 16.624], [5.487, 8.629, 23.902], [1.986, 3.38, 23.904], [0.236, 9.925, 24.279], [0.227, 1.978, 18.9], [3.676, 10.644, 20.568], [8.719, 6.34, 18.413], [8.986, 1.904, 22.513], [5.592, 10.106, 20.132], [5.485, 9.877, 22.317], [6.976, 7.226, 18.798], [9.834, 3.797, 17.994], [5.487, 7.154, 22.511], [7.069, 3.529, 19.137], [7.234, 9.926, 24.276], [1.531, 10.537, 18.383], [7.236, 4.677, 24.278], [3.81, 7.092, 16.737], [0.234, 4.676, 24.275], [0.236, 6.044, 22.801], [8.987, 8.629, 23.905], [8.987, 7.156, 22.514], [0.33, 11.122, 20.661], [8.995, 4.588, 19.913], [6.72, 8.266, 17.086], [4.189, 2.74, 17.226], [9.408, 10.972, 18.448], [7.046, 6.274, 15.044], [0.653, 5.99, 14.371], [8.292, 8.061, 15.553], [6.13, 4.37, 13.685], [0.818, 8.92, 12.78], [3.068, 4.742, 18.295], [5.582, 10.471, 14.331], [2.332, 7.314, 16.402], [10.4, 0.732, 13.044], [0.396, 9.993, 13.842], [5.205, 0.616, 15.627], [9.91, 2.959, 20.357], [0.635, 4.567, 14.767], [9.911, 8.534, 17.186], [6.95, 4.768, 14.996], [6.897, 9.754, 14.372], [2.158, 2.528, 18.777], [4.465, 9.316, 14.093], [3.43, 3.263, 18.442], [1.443, 6.545, 17.366], [2.2, 8.826, 16.502], [4.83, 9.327, 17.051], [8.348, 4.173, 14.766]]}, "notes_on_the_results": {"known_limit": "Where our DFT code holds a lanthanide's 4f shell in the core, it uses pslibrary's PAW files with an added f projector. That projector was set by agreement with VASP, so a repeat in VASP isn't wholly independent. "}, "run_times": ["melt and quench of 2 cells with the learned potential PET-MAD, 64 runs (170 atoms): 3,767 to 6,128 s each on 4 vCPUs (AMD EPYC).", "r²SCAN relaxation in our DFT code, 128 runs (170 atoms): 126 to 942 s each on 16 vCPUs (AMD EPYC, Intel Xeon).", "HSE06 single point in our DFT code, 4 runs (170 atoms): 458 to 932 s each on 16 vCPUs (AMD EPYC, Intel Xeon)."]}